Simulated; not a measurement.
{"formula": "Au2InBi", "space_group": "R-3m", "property": "orbital make-up of the electronic states", "method": {"name": "r²SCAN, with Löwdin's projections of the states", "program": "our DFT code", "known_error": "In our tests on 61 crystals, our DFT code and VASP agreed within 0.05 eV on a centre and 1 point on a share nine times in ten, but another choice of orbitals often changes a share by 10 to 60% of itself, and typically moves a centre by 0.1 eV, or by 0.3 for an early metal's d and 0.7 for a metal's p."}, "notes": ["Our DFT code projects the states on free atoms' orbitals, made orthogonal by Löwdin's method, and our own script averages over energy, so counts and shares are approximate.", "A shell's centre is the mean energy of the middle 80% of its filled states, over all its element's atoms, and its marks are the means around their 10% and 90% points. Its count includes its share of the bonds, so a formally empty shell has one too.", "Energies are from the Fermi level, and states are counted down to −12 eV, or −17 for In 5s, In 5p, Bi 6s and Bi 6p. A shell may have gaps between its marks, so its centre is a mean and needn't be a level. Weight in a distant band can pull a mark far out, and the centre too.", "Densities of states are of both spins, and are converged to about 5%, except beside narrow peaks and in dips. Those at the Fermi level are averaged over about 0.1 eV, so beside a steep edge they take in its tail.", "The rest of the states lies in shells that aren't named, such as most elements' outer s, or in no orbital, as between the atoms. Most metals' empty p shells aren't projected on, so their neighbours' counts and shares take in part of that weight.", "These states are calculated without spin–orbit coupling, which would split Au 5d, Bi 6p and In 5p."], "caution": "The crystal's structure or ground state is in some doubt; see the notes after the results.", "values": {"filled_shells": {"Au 5d": {"electrons_per_atom": 9.6, "centre_eV": -4.65, "lower_mark_eV": -5.6, "upper_mark_eV": -3.7}, "In 5s": {"electrons_per_atom": 1.5, "centre_eV": -5.23, "lower_mark_eV": -7.7, "upper_mark_eV": -1.0}, "In 5p": {"electrons_per_atom": 1.9, "centre_eV": -3.55, "lower_mark_eV": -7.5, "upper_mark_eV": -0.4}, "Bi 6s": {"electrons_per_atom": 1.9, "centre_eV": -10.96, "lower_mark_eV": -12.1, "upper_mark_eV": -4.0}, "Bi 6p": {"electrons_per_atom": 3.1, "centre_eV": -3.2, "lower_mark_eV": -6.1, "upper_mark_eV": -0.4}}, "states_at_the_fermi_level_per_eV_per_atom": 0.43, "mean_states_per_eV_per_atom_in_ranges_from_the_fermi_level": {"−1.5 to 0 eV": 0.39, "−0.3 to 0 eV": 0.45, "0 to 0.3 eV": 0.43, "0 to 1.5 eV": 0.41}, "shares_at_the_fermi_level_percent": {"Bi 6p": 43, "In 5p": 25, "Au 5d": 10, "In 5s": 7, "Bi 6s": 1, "the rest": 13}, "states_at_the_fermi_level_per_eV_per_atom_of_its_element": {"Au 5d": 0.091, "In 5s": 0.11, "In 5p": 0.43, "Bi 6s": 0.026, "Bi 6p": 0.75}}, "structure": {"cell": {"a": 4.203, "c": 18.818}, "sites": [["Au", "6c", 0, 0, 0.2566], ["In", "3a", 0, 0, 0], ["Bi", "3b", 0, 0, 0.5]], "relaxed_in": "r²SCAN", "starting_structure": "a calculated one from the Alexandria database"}, "ground_state": {"method": "r²SCAN", "program": "our DFT code", "energy_above_hull_meV_per_atom": 70, "magnetic_order": "none"}, "notes_on_the_results": {"notes": ["Within 1.5 eV of the Fermi level the density of states, per eV and atom and averaged over about 0.1 eV, is highest (0.46) at −0.55 eV. Within 1.5 eV of the Fermi level it is lowest (0.31) at −1.30 eV.", "The remaining notes are on the crystal's structure and ground state.", "The crystal lies 70 meV per atom above another structure of this formula, one built by analogy with a form of Au₂SnBi, in space group Pmmn."]}, "run_times": {"this_property": ["Our DFT code, r²SCAN single point with density of states (4 atoms, 10×10×10 k-mesh, 18×18×18 k-mesh for the density of states): 11 s on 16 vCPUs (Intel Xeon)."]}}